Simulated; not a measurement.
{"formula": "Ag2CdSiTe2Se2", "space_group": "Fmm2", "property": "surface energy and band edges", "of": {"face": "(1 0 1)", "terminations": ["half a plane of Se, with CdSi at 2.31 Å beneath it as cut", "half a plane of Se, with 2 Te at 0.29 Å beneath it as cut"]}, "method": {"name": "r²SCAN+rVV10 on a slab", "program": "dft"}, "notes": ["The cut leaves half of one plane on each side, and a face that ends in a whole plane can have very different values.", "The cut breaks 3.1 Ag–Te (2.76 Å), 2.3 Cd–Se (2.74 Å), 1.5 Ag–Se (2.62 Å) and 0.8 Si–Se (2.30 Å) bonds per nm², for the two new faces together.", "The slab's two sides differ, so its energy and stress are their means, and any pair of numbers is in the order of the terminations.", "The slab is bare and stoichiometric. A learned potential (PET-OMat) chose its cut.", "The values leave out spin–orbit coupling.", "The remaining notes are on the crystal's structure and ground state.", "r²SCAN+rVV10 puts Cu's and Ag's filled d levels too high, so such a compound's gap is typically 0.6 to 1.1 eV too narrow, and can close."], "caution": "Some of these results are doubtful; see the notes after them.", "values": {"mean_surface_energy_J_per_m2": null, "ionisation_energy_eV": null, "electron_affinity_eV": null}, "structure": {"cell": {"a": 8.439, "b": 8.712, "c": 12.215}, "sites": [["Ag", "8b", 0.25, 0.25, 0], ["Cd", "4a", 0, 0, 0.2311], ["Si", "4a", 0, 0, 0.7289], ["Te", "8c", 0, 0.2275, 0.8553], ["Se", "8d", 0.2205, 0, 0.6175]], "relaxed_in": "r²SCAN+rVV10", "starting_structure": "a calculated one from the Open Quantum Materials Database", "slab": {"atoms": 80, "thickness_A": 17.4, "surface_cell": {"a": 8.71, "b": 14.85, "gamma": 90.0}}}, "ground_state": {"method": "r²SCAN+rVV10", "program": "dft", "energy_above_hull_meV_per_atom": 70, "magnetic_order": "none"}, "notes_on_the_results": {"notes": ["As cut, the slab seems to have an electric field inside, from a polar cut or from charge that passes between its sides, and it wasn't relaxed. Another termination of this face needn't have one. Such a field tilts a slab's levels, and makes its energy depend on its thickness. So its figures are unreliable, and none is given as a value."], "on_the_method": {"known_error": "None applies, since it gives no value."}}, "run_times": {"this_property": ["The learned potential PET-OMat, first guess at the structure, which DFT may not use (8 atoms): 13 s on 4 vCPUs (AMD EPYC).", "The learned potential PET-OMat, screening and relaxations of candidate slabs, 4 runs (at most 128 atoms): from 61 s (1 face) to 4.8 min (13 faces) on 16 vCPUs (AMD EPYC), summing to 8.7 min.", "r²SCAN+rVV10 single point, 26 runs: from 15 s (32 atoms, 6 k-points, cell with vacuum) to 7.2 min (96 atoms, 25 k-points, cell with vacuum) on 16 vCPUs (AMD EPYC), summing to 44 min.", "r²SCAN+rVV10 single point, 5 runs: from 20 s (8 atoms, 150 k-points) to 58 s (16 atoms, 80 k-points) on 4 vCPUs (AMD EPYC), summing to 3.0 min.", "r²SCAN+rVV10 relaxation in a fixed cell, 5 runs (cell with vacuum): from 36 s (24 atoms, 9 k-points, 6 steps) to 2.6 min (48 atoms, 8 k-points, 12 steps) on 16 vCPUs (AMD EPYC), summing to 6.7 min.", "r²SCAN+rVV10 single point with band energies, 2 runs (cell with vacuum): 74 s (40 atoms, 16 k-points, bands at 16 k-points) and 2.0 min (48 atoms, 15 k-points, bands at 17 k-points) on 16 vCPUs (AMD EPYC).", "r²SCAN+rVV10 single point with band energies, 2 runs (8 atoms, bands at 1 k-point): 12 s (75 k-points) and 14 s (5×5×5 k-mesh) on 4 vCPUs (AMD EPYC).", "HSE06 single point with band energies (8 atoms, 75 k-points, bands at 2 k-points): 30 s on 16 vCPUs (AMD EPYC).", "HSE06 single point (8 atoms, 75 k-points): 1.7 min on 16 vCPUs (AMD EPYC).", "HSE06 single point, 2 runs (6 k-points, cell with vacuum): 75 s (24 atoms) and 6.0 min (32 atoms) on 16 vCPUs.", "Together these used 19 vCPU-hours.", "These runs were for 6 cuts of its faces together."]}}